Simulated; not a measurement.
{"series": "On fluorinated α-Al₂O₃(0001), with 10.2 F per nm², Al(CH₃)₃ hands one CH₃ after another to one Al atom", "what_changes": "the number that the atom has already", "about": "These values are gathered from the members' own records, and the series may have further members that aren't given here. A pair of members is compared in the methods that have both. The methods disagree on it if two put it in opposite orders, each by more than any stated margin, and it's otherwise too close to tell if one is within that margin. Signs are counted likewise. A percentage is null where the mean size is within the margin. Agreement between methods doesn't show that they're right.", "quantities": [{"quantity": "the largest rise on the whole way from the reactants to the products, any desorption included, in eV", "methods_and_checks": ["A model of a step in thermal atomic layer etching. Materials and reagents are varied systematically, so this pair needn't be a known or workable etch. A star marks what is bound to the surface. Each gas is the one written molecule, though some would condense or form dimers, as those of Al and Ga do strongly. Plane-wave PAW DFT on slabs in the DFT code, with no zero-point terms. A learned potential proposed the structures, r²SCAN+rVV10 converged them, and any other method is a single point on those. This sort missed our check against the temperatures at which chlorosilanes begin to exchange Cl for F on fluoride powders, which tests only an order. Over 14 cases, the path's highest point over the free reagent in r²SCAN+rVV10 put 16 of 22 like pairs (73%) in the measured order, where the mark was 75% and chance gives 50%. No other reagent or sort of surface was tested. Si(CH₃)₄, which doesn't react, lay above SiCl₄ on 5 of the 5 fluorides that have both values, where the mark was 5 of 6. No single step's measured barrier was found. RPBE has no dispersion term, so can put a state that dispersion binds, as it does a large adsorbed molecule, far too high. The methods' agreement is therefore also counted without it. A search with twice the effort and another seed led DFT to a highest saddle or a product over 0.1 eV lower in 8 of 28 repeated cases (by up to 1.19 eV), and to another sort of outcome in 3. On bare oxides alone, it found a lower one in 4 of 7. "], "members": [{"member": "0", "note": "F* + Al(CH₃)₃ → CH₃* + AlF(CH₃)₂. Al goes to a terminal F of the same Al atom. The Al–F bond is already made at the path's start, and its forming may have a barrier. In r²SCAN+rVV10 this path's own products lie 0.9 eV above the saddle. It's on the prepared surface, which can rebuild to a lower form. In r²SCAN+rVV10 it is the leaving molecule's desorption (with any later settling of the surface), after the exchange, from the most strongly bound state that a separate search found, into which no path was calculated. Along the path alone it's 1.21 eV. Its own record lists a doubt.", "r²SCAN+rVV10": 2.0, "HSE06-D3(BJ)": 1.95, "rev-vdW-DF2": 1.72, "RPBE": 1.03, "ωB97M-V": 1.94}, {"member": "1", "note": "F* + Al(CH₃)₃ → CH₃* + AlF(CH₃)₂. Al goes to a terminal F that isn't bonded to that Al atom. The Al–F bond is already made at the path's start, and its forming may have a barrier. In r²SCAN+rVV10 this path's own products lie 0.2 eV above the saddle. Once the gas had left, the ligand moved to another atom. Only a part of the step has a saddle, so this path may rise further. In r²SCAN+rVV10 it is the leaving molecule's desorption (with any later settling of the surface), after the exchange, from the most strongly bound state that a separate search found, into which no path was calculated. Along the path alone it's 1.01 eV. Its own record lists a doubt.", "r²SCAN+rVV10": 1.96, "HSE06-D3(BJ)": 1.91, "rev-vdW-DF2": 1.67, "RPBE": 1.18, "ωB97M-V": 1.9}, {"member": "2", "note": "F* + Al(CH₃)₃ → CH₃* + AlF(CH₃)₂. Al goes to a terminal F that isn't bonded to that Al atom. In r²SCAN+rVV10 this path's own products lie 2.3 eV above the saddle. No path was converged up to one of its minima, so a higher saddle may lie there. The forms with several ligands are from one search alone. Its starting surface may be metastable. Its path ends far above the lowest product."}], "agreement": {"margin": 0.03, "all methods but RPBE": {"on_each_member's_sign": {"agree": 2, "disagree": 0}, "on_each_pair's_order": {"agree": 1, "disagree": 0}}, "all methods": {"on_each_member's_sign": {"agree": 2, "disagree": 0}, "on_each_pair's_order": {"agree": 0, "disagree": 1}}, "HSE06-D3(BJ) against r²SCAN+rVV10": {"on_each_member's_sign": {"agree": 2, "disagree": 0}, "on_each_pair's_order": {"agree": 1, "disagree": 0}, "mean_difference": -0.05, "mean_absolute_difference_as_percent_of_the_mean_size": 2.5, "mean_absolute_difference_in_changes_between_members_as_percent_of_their_mean_size": 0.0}, "rev-vdW-DF2 against r²SCAN+rVV10": {"on_each_member's_sign": {"agree": 2, "disagree": 0}, "on_each_pair's_order": {"agree": 1, "disagree": 0}, "mean_difference": -0.285, "mean_absolute_difference_as_percent_of_the_mean_size": 14.4, "mean_absolute_difference_in_changes_between_members_as_percent_of_their_mean_size": 25.0}, "ωB97M-V against r²SCAN+rVV10": {"on_each_member's_sign": {"agree": 2, "disagree": 0}, "on_each_pair's_order": {"agree": 1, "disagree": 0}, "mean_difference": -0.06, "mean_absolute_difference_as_percent_of_the_mean_size": 3.0, "mean_absolute_difference_in_changes_between_members_as_percent_of_their_mean_size": 0.0}, "RPBE against r²SCAN+rVV10": {"on_each_member's_sign": {"agree": 2, "disagree": 0}, "on_each_pair's_order": {"agree": 0, "disagree": 1}, "mean_difference": -0.875, "mean_absolute_difference_as_percent_of_the_mean_size": 44.2, "mean_absolute_difference_in_changes_between_members_as_percent_of_their_mean_size": 475.0}}}, {"quantity": "the adsorption energy, in eV", "methods_and_checks": ["A model of a step in thermal atomic layer etching. Materials and reagents are varied systematically, so this pair needn't be a known or workable etch. A star marks what is bound to the surface. Each gas is the one written molecule, though some would condense or form dimers, as those of Al and Ga do strongly. Plane-wave PAW DFT on slabs in the DFT code, with no zero-point terms. A learned potential proposed the structures, r²SCAN+rVV10 converged them, and any other method is a single point on those. This sort missed our check against the temperatures at which chlorosilanes begin to exchange Cl for F on fluoride powders, which tests only an order. Over 14 cases, the path's highest point over the free reagent in r²SCAN+rVV10 put 16 of 22 like pairs (73%) in the measured order, where the mark was 75% and chance gives 50%. No other reagent or sort of surface was tested. Si(CH₃)₄, which doesn't react, lay above SiCl₄ on 5 of the 5 fluorides that have both values, where the mark was 5 of 6. No single step's measured barrier was found. RPBE has no dispersion term, so can put a state that dispersion binds, as it does a large adsorbed molecule, far too high. The methods' agreement is therefore also counted without it. A search with twice the effort and another seed led DFT to a highest saddle or a product over 0.1 eV lower in 8 of 28 repeated cases (by up to 1.19 eV), and to another sort of outcome in 3. On bare oxides alone, it found a lower one in 4 of 7. "], "members": [{"member": "0", "note": "No reliable value was found."}, {"member": "1", "note": "F* + Al(CH₃)₃ → CH₃* + AlF(CH₃)₂. The gas is bound as an adduct, by its Al to the surface's F. Once the gas had left, the ligand moved to another atom. Its own record lists a doubt.", "r²SCAN+rVV10": -1.4, "HSE06-D3(BJ)": -1.39, "rev-vdW-DF2": -1.14, "RPBE": -0.27, "ωB97M-V": -1.35}, {"member": "2", "note": "F* + Al(CH₃)₃ → CH₃* + AlF(CH₃)₂. The gas is bound as an adduct, by its Al to the surface's F. The forms with several ligands are from one search alone. Its starting surface may be metastable. Its own record lists a doubt.", "r²SCAN+rVV10": -1.37, "HSE06-D3(BJ)": -1.36, "rev-vdW-DF2": -1.12, "RPBE": -0.18, "ωB97M-V": -1.33}], "agreement": {"margin": 0.03, "all methods but RPBE": {"on_each_member's_sign": {"agree": 2, "disagree": 0}, "on_each_pair's_order": {"agree": 0, "disagree": 0, "too_close_to_tell": 1}}, "all methods": {"on_each_member's_sign": {"agree": 2, "disagree": 0}, "on_each_pair's_order": {"agree": 0, "disagree": 0, "too_close_to_tell": 1}}, "HSE06-D3(BJ) against r²SCAN+rVV10": {"on_each_member's_sign": {"agree": 2, "disagree": 0}, "on_each_pair's_order": {"agree": 0, "disagree": 0, "too_close_to_tell": 1}, "mean_difference": 0.01, "mean_absolute_difference_as_percent_of_the_mean_size": 0.7, "mean_absolute_difference_in_changes_between_members_as_percent_of_their_mean_size": null}, "rev-vdW-DF2 against r²SCAN+rVV10": {"on_each_member's_sign": {"agree": 2, "disagree": 0}, "on_each_pair's_order": {"agree": 0, "disagree": 0, "too_close_to_tell": 1}, "mean_difference": 0.255, "mean_absolute_difference_as_percent_of_the_mean_size": 18.4, "mean_absolute_difference_in_changes_between_members_as_percent_of_their_mean_size": null}, "ωB97M-V against r²SCAN+rVV10": {"on_each_member's_sign": {"agree": 2, "disagree": 0}, "on_each_pair's_order": {"agree": 0, "disagree": 0, "too_close_to_tell": 1}, "mean_difference": 0.045, "mean_absolute_difference_as_percent_of_the_mean_size": 3.2, "mean_absolute_difference_in_changes_between_members_as_percent_of_their_mean_size": null}, "RPBE against r²SCAN+rVV10": {"on_each_member's_sign": {"agree": 2, "disagree": 0}, "on_each_pair's_order": {"agree": 0, "disagree": 0, "too_close_to_tell": 1}, "mean_difference": 1.16, "mean_absolute_difference_as_percent_of_the_mean_size": 83.8, "mean_absolute_difference_in_changes_between_members_as_percent_of_their_mean_size": null}}}, {"quantity": "the reaction energy, in eV", "methods_and_checks": ["A model of a step in thermal atomic layer etching. Materials and reagents are varied systematically, so this pair needn't be a known or workable etch. A star marks what is bound to the surface. Each gas is the one written molecule, though some would condense or form dimers, as those of Al and Ga do strongly. Plane-wave PAW DFT on slabs in the DFT code, with no zero-point terms. A learned potential proposed the structures, r²SCAN+rVV10 converged them, and any other method is a single point on those. This sort missed our check against the temperatures at which chlorosilanes begin to exchange Cl for F on fluoride powders, which tests only an order. Over 14 cases, the path's highest point over the free reagent in r²SCAN+rVV10 put 16 of 22 like pairs (73%) in the measured order, where the mark was 75% and chance gives 50%. No other reagent or sort of surface was tested. Si(CH₃)₄, which doesn't react, lay above SiCl₄ on 5 of the 5 fluorides that have both values, where the mark was 5 of 6. No single step's measured barrier was found. RPBE has no dispersion term, so can put a state that dispersion binds, as it does a large adsorbed molecule, far too high. The methods' agreement is therefore also counted without it. A search with twice the effort and another seed led DFT to a highest saddle or a product over 0.1 eV lower in 8 of 28 repeated cases (by up to 1.19 eV), and to another sort of outcome in 3. On bare oxides alone, it found a lower one in 4 of 7. "], "members": [{"member": "0", "note": "F* + Al(CH₃)₃ → CH₃* + AlF(CH₃)₂. It's on the prepared surface, which can rebuild to a lower form. Its own record lists a doubt.", "r²SCAN+rVV10": -0.43, "HSE06-D3(BJ)": -0.47, "rev-vdW-DF2": -0.48, "RPBE": -0.39, "ωB97M-V": -0.48}, {"member": "1", "note": "F* + Al(CH₃)₃ → CH₃* + AlF(CH₃)₂. Once the gas had left, the ligand moved to another atom. A first search with the ligand held on the reacting atom put it 2.0 eV higher in r²SCAN+rVV10. Its own record lists a doubt.", "r²SCAN+rVV10": -0.39, "HSE06-D3(BJ)": -0.43, "rev-vdW-DF2": -0.44, "RPBE": -0.34, "ωB97M-V": -0.43}, {"member": "2", "note": "F* + Al(CH₃)₃ → CH₃* + AlF(CH₃)₂. The forms with several ligands are from one search alone. Its starting surface may be metastable. The surface after is in the lowest form that was found with the ligand on that atom, and not the path's own. Its own record lists a doubt.", "r²SCAN+rVV10": 1.21, "rev-vdW-DF2": 1.07, "RPBE": 1.17, "HSE06-D3(BJ)": 1.12, "ωB97M-V": 1.15}], "agreement": {"margin": 0.03, "all methods but RPBE": {"on_each_member's_sign": {"agree": 3, "disagree": 0}, "on_each_pair's_order": {"agree": 3, "disagree": 0}}, "all methods": {"on_each_member's_sign": {"agree": 3, "disagree": 0}, "on_each_pair's_order": {"agree": 3, "disagree": 0}}, "HSE06-D3(BJ) against r²SCAN+rVV10": {"on_each_member's_sign": {"agree": 3, "disagree": 0}, "on_each_pair's_order": {"agree": 3, "disagree": 0}, "mean_difference": -0.0567, "mean_absolute_difference_as_percent_of_the_mean_size": 8.4, "mean_absolute_difference_in_changes_between_members_as_percent_of_their_mean_size": 3.0}, "rev-vdW-DF2 against r²SCAN+rVV10": {"on_each_member's_sign": {"agree": 3, "disagree": 0}, "on_each_pair's_order": {"agree": 3, "disagree": 0}, "mean_difference": -0.08, "mean_absolute_difference_as_percent_of_the_mean_size": 11.8, "mean_absolute_difference_in_changes_between_members_as_percent_of_their_mean_size": 5.5}, "ωB97M-V against r²SCAN+rVV10": {"on_each_member's_sign": {"agree": 3, "disagree": 0}, "on_each_pair's_order": {"agree": 3, "disagree": 0}, "mean_difference": -0.05, "mean_absolute_difference_as_percent_of_the_mean_size": 7.4, "mean_absolute_difference_in_changes_between_members_as_percent_of_their_mean_size": 1.2}, "RPBE against r²SCAN+rVV10": {"on_each_member's_sign": {"agree": 3, "disagree": 0}, "on_each_pair's_order": {"agree": 3, "disagree": 0}, "mean_difference": 0.0167, "mean_absolute_difference_as_percent_of_the_mean_size": 6.4, "mean_absolute_difference_in_changes_between_members_as_percent_of_their_mean_size": 5.5}}}]}